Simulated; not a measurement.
{"formula": "C7H8ClCuN3O2", "space_group": "P-1", "property": "orbital make-up of the electronic states", "method": {"name": "r²SCAN+rVV10, with Löwdin's projections of the states", "program": "our DFT code", "known_error": "In our tests on 61 crystals, our DFT code and VASP agreed within 0.05 eV on a centre and 1 point on a share nine times in ten, but another choice of orbitals often changes a share by 10 to 60% of itself, and typically moves a centre by 0.1 eV, or by 0.3 for an early metal's d and 0.7 for a metal's p."}, "notes": ["Our DFT code projects the states on free atoms' orbitals, made orthogonal by Löwdin's method, and our own script averages over energy, so counts and shares are approximate.", "A shell's centre is the mean energy of the middle 80% of its filled states, over all its element's atoms, and its marks are the means around their 10% and 90% points. Its count includes its share of the bonds, so a formally empty shell has one too.", "Energies are from the valence-band top, and states are counted down to −12 eV. A shell may have gaps between its marks, so its centre is a mean and needn't be a level. Weight in a distant band can pull a mark far out, and the centre too.", "The shares of the highest filled and the lowest empty state are means over any states that are degenerate with them. Those within 0.3 eV can differ, since a flatter band nearby can outweigh that state.", "The rest of the states lies in shells that aren't named, such as most elements' outer s, or in no orbital, as between the atoms. Most metals' empty p shells aren't projected on, so their neighbours' counts and shares take in part of that weight.", "The remaining notes are on the crystal's structure and ground state.", "r²SCAN binds monovalent Cu in oxides too weakly against divalent Cu and the metal, by about 0.1 eV for each Cu atom in our test against measurement. So it makes Cu₂O unstable against CuO and Cu, though the real one is stable. r²SCAN binds monovalent Cu in halides too weakly against divalent Cu and the metal, by 0.3 to 0.5 eV for each Cu atom in our tests against measurement. So it makes the real CuCl, CuBr and CuI unstable, and halides with less Cu too stable.", "Without a U, the gap in r²SCAN+rVV10 of a compound with moments on an open d shell can be several times too narrow.", "r²SCAN+rVV10 can choose the wrong magnetic order, or give one to a crystal that really has none."], "caution": "Some of these results are doubtful; see the notes after them.", "structure": {"cell": {"a": 6.737, "b": 8.184, "c": 8.834, "alpha": 68.25, "beta": 73.52, "gamma": 71.2}, "sites": [["Cu", "2i", 0.2231, 0.4542, 0.0801], ["C", "2i", 0.1375, 0.224, 0.4584], ["C", "2i", 0.2259, 0.1103, 0.3417], ["C", "2i", 0.2422, 0.846, 0.8387], ["C", "2i", 0.2561, 0.9962, 0.8675], ["C", "2i", 0.2811, 0.7663, 0.0937], ["C", "2i", 0.2829, 0.3435, 0.437], ["C", "2i", 0.2958, 0.6426, 0.2573], ["O", "2i", 0.2487, 0.1954, 0.1834], ["O", "2i", 0.2738, 0.9432, 0.3958], ["N", "2i", 0.2582, 0.7046, 0.9805], ["N", "2i", 0.2798, 0.9436, 0.0279], ["N", "2i", 0.2759, 0.4844, 0.2787], ["H", "2i", -0.0186, 0.3098, 0.432], ["H", "2i", 0.1147, 0.1338, 0.5848], ["H", "2i", 0.223, 0.8323, 0.7271], ["H", "2i", 0.2536, 0.1335, 0.7896], ["H", "2i", 0.2334, 0.4037, 0.538], ["H", "2i", 0.2833, 0.0294, 0.0888], ["H", "2i", 0.3186, 0.6849, 0.353], ["H", "2i", 0.4476, 0.2624, 0.441], ["Cl", "2i", 0.2001, 0.4407, 0.8319]], "relaxed_in": "r²SCAN+rVV10", "starting_structure": "a measured one from the Crystallography Open Database"}, "values": {"filled_shells": {"Cu 3d": {"electrons_per_atom": 9.3, "centre_eV": -2.19, "lower_mark_eV": -4.1, "upper_mark_eV": -0.7}, "C 2p": {"electrons_per_atom": 2.5, "centre_eV": -5.59, "lower_mark_eV": -9.6, "upper_mark_eV": -1.5}, "O 2p": {"electrons_per_atom": 4.7, "centre_eV": -3.41, "lower_mark_eV": -7.6, "upper_mark_eV": -0.8}, "N 2p": {"electrons_per_atom": 3.6, "centre_eV": -5.48, "lower_mark_eV": -10.4, "upper_mark_eV": -1.7}, "H 1s": {"electrons_per_atom": 0.7, "centre_eV": -6.29, "lower_mark_eV": -10.4, "upper_mark_eV": -3.1}, "Cl 3p": {"electrons_per_atom": 5.6, "centre_eV": -2.03, "lower_mark_eV": -3.8, "upper_mark_eV": -0.6}}, "shares_within_0.3_eV_of_the_valence_band_top_percent": {"Cu 3d": 31, "O 2p": 19, "N 2p": 18, "Cl 3p": 18, "C 2p": 4, "H 1s": 2, "the rest": 7}, "shares_within_0.3_eV_of_the_conduction_band_bottom_percent": {"Cu 3d": 56, "N 2p": 14, "Cl 3p": 9, "O 2p": 9, "C 2p": 2, "H 1s": 2, "the rest": 8}, "shares_of_the_highest_filled_state_percent": {"Cu 3d": 28, "O 2p": 21, "N 2p": 19, "Cl 3p": 17, "C 2p": 5, "H 1s": 2, "the rest": 8}, "shares_of_the_lowest_empty_state_percent": {"Cu 3d": 56, "N 2p": 14, "Cl 3p": 10, "O 2p": 8, "C 2p": 3, "H 1s": 2, "the rest": 9}}, "ground_state": {"method": "r²SCAN+rVV10", "program": "our DFT code", "energy_above_hull_meV_per_atom": 210, "magnetic_order": "antiferromagnetic"}, "notes_on_the_results": {"notes": ["What a shell has below the lowest energy that is counted, as in the 2s bands of N, O and F, is left out, so its count can be short. That limit may run through a band here, so the marks and centres of N 2p and H 1s may depend on it."]}, "run_times": {"this_property": ["Our DFT code, r²SCAN+rVV10 single point with density of states (88 atoms, 48 k-points, 288-point k-mesh for the density of states, spin-polarised): 13 min on 16 vCPUs (AMD EPYC)."]}}